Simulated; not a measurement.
{"formula": "Nb15MoO41", "space_group": "C2", "property": "surface energy and work function", "of": {"face": "(1 0 -1)", "termination": "O, with Nb (out of NbO2) at 0.32 Å, O at 0.66 Å, O (out of NbO) at 0.83 Å, Nb (out of NbO) at 1.36 Å, O at 1.76 Å, O (out of NbO) at 1.95 Å, O at 2.06 Å, Nb (out of NbO) at 2.44 Å, O at 2.83 Å, 2 O (out of NbO2) at 3.06 Å and Nb at 3.52 Å beneath it as cut"}, "method": {"name": "r²SCAN on a slab", "program": "dft", "known_error": "In our r²SCAN tests on four faces of Fe and Ni, work functions were 0.25 to 1.0 eV too low, and Fe's mean surface energy matched measurement; other magnets' are untested."}, "notes": ["The slab was started in the crystal's magnetic order, and no other was tried at the face.", "The surface stress is rough: in our test on one face of a metal, it went from 0.8 to 1.9 N/m with the mesh and the thickness.", "The cut isn't flat, but goes round some atoms.", "The cut breaks 15.7 Nb–O (2.15 to 2.31 Å) bonds per nm², for the two new faces together.", "The slab is bare and stoichiometric. A learned potential (PET-OMat) chose its cut and starting positions, from which r²SCAN relaxed it. A reconstruction may have been missed, and no other thickness was tried.", "The remaining notes are on the crystal's structure and ground state.", "Without a U, r²SCAN can turn an insulating oxide or halide with moments into a metal.", "r²SCAN can give a metal moments that are too large, or that the real one lacks, and can choose the wrong order."], "caution": "The crystal's structure or ground state is in some doubt; see the notes after the results.", "values": {"surface_energy_J_per_m2": 0.76, "work_function_eV": 6.3, "tensile_surface_stress_averaged_over_directions_N_per_m": 1.7, "outer_atoms_move_out_from_slab_middle_A": {"O": 0.36}}, "structure": {"cell": {"a": 22.409, "b": 3.837, "c": 20.352, "beta": 114.57}, "sites": [["Nb", "2a", 0, 0, 0], ["Nb", "4c", 0.0029, 0.9735, 0.269], ["Nb", "4c", 0.0992, 0.4772, 0.686], ["Nb", "4c", 0.1341, 0.9367, 0.1941], ["Nb", "4c", 0.1309, 0.9723, 0.9248], ["Nb", "4c", 0.1391, 0.9635, 0.4635], ["Nb", "4c", 0.2295, 0.468, 0.61], ["Nb", "4c", 0.2351, 0.4717, 0.8807], ["Mo", "2b", 0, 0.2198, 0.5], ["O", "2a", 0, 0.4807, 0], ["O", "4c", 0.0131, 0.4728, 0.7175], ["O", "4c", 0.0196, 0.4713, 0.5787], ["O", "4c", 0.0676, 0.966, 0.0992], ["O", "4c", 0.0686, 0.9689, 0.2388], ["O", "4c", 0.0682, 0.972, 0.8244], ["O", "4c", 0.0701, 0.9709, 0.5119], ["O", "4c", 0.0697, 0.9757, 0.9619], ["O", "4c", 0.0702, 0.9695, 0.3754], ["O", "4c", 0.0744, 0.9736, 0.6856], ["O", "4c", 0.1384, 0.4605, 0.2018], ["O", "4c", 0.1505, 0.4683, 0.4927], ["O", "4c", 0.1507, 0.4721, 0.9172], ["O", "4c", 0.1554, 0.4719, 0.6412], ["O", "4c", 0.1584, 0.4724, 0.78], ["O", "4c", 0.2056, 0.9718, 0.0218], ["O", "4c", 0.2055, 0.9678, 0.159], ["O", "4c", 0.2077, 0.9704, 0.4349], ["O", "4c", 0.2084, 0.9659, 0.2994], ["O", "4c", 0.2107, 0.9688, 0.583], ["O", "4c", 0.2128, 0.9718, 0.8849]], "relaxed_in": "r²SCAN", "starting_structure": "a guess, made by putting other elements into another crystal's structure, and relaxing or resizing it with learned potentials", "slab": {"atoms": 114, "thickness_A": 17.9, "surface_cell": {"a": 3.84, "b": 23.18, "gamma": 90.0}}}, "ground_state": {"method": "r²SCAN", "program": "dft", "energy_above_hull_meV_per_atom": 23, "magnetic_order": "ferromagnetic", "kind_of_order_is_decided_in_this_method": false}, "notes_on_the_results": {"notes": ["The remaining notes are on the crystal's structure and ground state.", "The magnetic order is undecided, since a rougher run with opposed spins, which are slight within the atomic spheres, ended near or below parallel spins and wasn't followed up.", "The ground state's Fermi level lies about 0.3 eV below a gap of about 2.1 eV, with 1 hole between them for every 57 atoms. A functional without exact exchange, or a high symmetry, can spread out a carrier that the real crystal traps."]}, "run_times": {"this_property": ["The learned potential PET-OMat, first guess at the structure, which DFT may not use (57 atoms): 17 s on 4 vCPUs (Intel Xeon).", "The learned potential PET-OMat, screening and relaxations of candidate slabs, 4 runs: from 1.9 min (at most 96 atoms, 1 face) to 20 min (at most 175 atoms, 12 faces) on 16 vCPUs (AMD EPYC), summing to 28 min.", "r²SCAN relaxation in a fixed cell, 4 runs (spin-polarised, cell with vacuum): from 5.3 min (57 atoms, 20 k-points, 12 steps) to 18 min (114 atoms, 20 k-points, 10 steps) on 16 vCPUs (AMD EPYC), summing to 38 min.", "r²SCAN single point, 5 runs (spin-polarised): from 4.5 min (57 atoms, 45 k-points, cell with vacuum) to 11 min (57 atoms, 270 k-points) on 16 vCPUs (AMD EPYC), summing to 36 min.", "r²SCAN single point, 2 runs (57 atoms, spin-polarised): 8.9 min (360 k-points) and 9.3 min (300 k-points) on 32 vCPUs (AMD EPYC).", "r²SCAN single point with band energies (57 atoms, 75 k-points, bands at 26 k-points, spin-polarised, cell with vacuum): 5.3 min on 16 vCPUs (AMD EPYC).", "Together these used 38 vCPU-hours.", "These runs were for 4 cuts of its faces together."]}}